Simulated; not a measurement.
{"formula": "Ag2SnTe3", "space_group": "Cmc2_1", "property": "band gap", "method": {"name": "HSE06, without phonons or spin–orbit coupling, but for the values that name the coupling", "program": "dft", "known_error": "In our tests on 80 compounds of Cu or Ag, HSE06 missed the measured gap by 0.35 eV on average, and was usually too narrow."}, "notes": ["The change that spin–orbit coupling makes to the gap is from HSE06 made self-consistent with it.", "The remaining notes are on the crystal's structure and ground state.", "The ground state's two gaps alone don't show whether spin–orbit coupling has inverted the bands."], "caution": "Some of these results are doubtful; see the notes after them.", "structure": {"cell": {"a": 13.549, "b": 7.816, "c": 7.472}, "sites": [["Ag", "8b", 0.1654, 0.1611, 0], ["Sn", "4a", 0, 0.3297, 0.4764], ["Te", "4a", 0, 0.3265, 0.8597], ["Te", "8b", 0.1693, 0.17, 0.369]], "relaxed_in": "r²SCAN+rVV10", "starting_structure": "a calculated one from the Open Quantum Materials Database"}, "values": {"band_gap_eV": 0.61, "gap_type": "direct", "valence_top_at": "Γ", "conduction_bottom_at": "Γ", "least_direct_gap_eV": 0.61, "band_gap_with_spin_orbit_eV": 0.37, "least_direct_gap_with_spin_orbit_eV": 0.37}, "measured": ["Measured on Ag2SnTe3 (phase not stated): band gap 0.08 eV (thermal gap, transport)."], "ground_state": {"method": "r²SCAN+rVV10", "program": "dft", "energy_above_hull_meV_per_atom": 48, "band_gap_eV": 0.24, "band_gap_with_spin_orbit_eV": 0.07, "magnetic_order": "none"}, "notes_on_the_results": {"notes": ["In so narrow a gap the coupling may have inverted the bands, which this calculation doesn't check.", "The remaining notes are on the crystal's structure and ground state.", "Another structure of this formula, one built by analogy in space group Cc, lies 9 meV per atom below the crystal."]}, "run_times": {"this_property": ["HSE06 single point with band energies, 4 runs (12 atoms): from 55 s (3×3×3 k-mesh, bands at 5 k-points) to 78 s (36 k-points, bands at 4 k-points) on 16 vCPUs (AMD EPYC), summing to 4.4 min.", "HSE06 single point, 2 runs (12 atoms): 61 s (3×3×3 k-mesh) and 2.4 min (36 k-points) on 16 vCPUs (AMD EPYC).", "HSE06+SOC single point with band energies, 4 runs (12 atoms, 3×3×3 k-mesh): from 5.0 min (bands at 1 k-point) to 20 min (bands at 13 k-points) on 16 vCPUs (AMD EPYC), summing to 63 min.", "Together these used 19 vCPU-hours."]}}